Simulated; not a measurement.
{"material": "amorphous Zn₃₀Ga₂₉In₂₂Zr₁₉ oxide", "family": "amorphous oxide semiconductors", "design": {"base": "Zn", "second": "Zr", "second_percent": 19, "third": "Ga", "third_percent": 29, "fourth": "In", "fourth_percent": 22}, "nominal_atomic_percent": {"Ga": 11.86, "In": 9.0, "O": 59.1, "Zn": 12.27, "Zr": 7.77}, "method": "One cell of this glass, which learned potentials quenched from the melt and DFT then relaxed. One cell's values scatter about the glass's. Springs kept the hot anions from pairing. So fast a quench leaves more disorder than a real glass has, and the composition may really crystallise or unmix. VASP then calculated the cells in r²SCAN+rVV10 at one k-point, without spin. A cell counts as relaxed if no force is over 0.15 eV/Å. A learned potential proposes how the ions follow a strain or a field, and directions in which it slides are pinned. That can leave one cell's modulus a fifth too high. The moduli are Voigt's averages, an upper bound. Neighbours are counted within 1.32 times the cation's usual distance to its three nearest anions, and their means are over the cations. The mean bond length averages each kind of bond's median. The formation energy is from the elements' crystals and molecules, whose runs had their own cutoff and k-meshes, with no correction. The electrons' responses are plain r²SCAN's. ε∞ is from our DFT code, by perturbation theory on a 3×3×3 mesh, with the cells as VASP had relaxed them. The ions' part of κ is VASP's, with Born charges from a finite field at one k-point. The spectrum is VASP's, of independent electrons on a 3×3×3 mesh, with the empty bands raised by HSE06's shift. Tauc's line is fitted where α is 30,000 to 200,000 per cm, and no gap is given where it ends well below the cells' lowest transitions. The index is at 633 nm, from our DFT code's ε∞, with that spectrum's dispersion.", "check_against_measurements": {"summary": "Against measurements on dense films and bulk glasses of oxides and oxynitrides, this method's mean error, and its root-mean-square error in a change, were: density 1% low and 5% (45 cases); Young's modulus 18% low and 21% (29 cases); index 1% high and 3% (34 cases); dielectric constant κ 3% low and 37% (76 cases); Tauc gap 13% low and 23% (31 cases, and 1 with no value). Over amorphous materials of all sorts, they were 1% high and 2% for 50 bond lengths, and 1% high and 13% for 53 coordination numbers. No formation energy or thermal conductivity was compared. Those cases had ε∞ from VASP's finite field at one k-point, so the index and κ with our DFT code's ε∞ haven't been compared with measurements.", "properties": {"density": {"bar": "met", "least_change_taken_as_resolved": "12%"}, "Young's modulus": {"bar": "missed, with an error in a change of 21% (23% among films), against a bar of 11% and 64% for predicting no change", "least_change_taken_as_resolved": "26%"}, "refractive index": {"bar": "missed, with an error in a change of 4.1% among films, against a bar of 3.5% and 19% for predicting no change", "least_change_taken_as_resolved": "7%"}, "dielectric constant κ": {"bar": "missed, with an error in a change of 37% (45% among films), against a bar of 15% and 90% for predicting no change", "least_change_taken_as_resolved": "57%"}, "mean bond length": {"bar": "missed, with an error in a change of 2.7% among films, against a bar of 2% and 22% for predicting no change", "least_change_taken_as_resolved": "4%"}, "mean coordination number": {"bar": "missed, with an error in a change of 13% (15% among films), against a bar of 10% and 69% for predicting no change", "least_change_taken_as_resolved": "17%"}}}, "atoms_in_the_cell": {"Ga": 12, "In": 8, "O": 58, "Zn": 12, "Zr": 8}, "density_g_per_cm3": 5.724, "youngs_modulus_gpa": 92.801, "mean_coordination": 5.1, "mean_bond_length_angstrom": 2.027, "formation_energy_ev_per_atom": -2.227, "static_dielectric_constant": 16.897, "refractive_index": 2.066, "bulk_modulus_gpa": 92.635, "shear_modulus_gpa": 34.808, "electronic_dielectric_constant": 4.119, "hse06_gap_between_levels_at_gamma_ev": 3.229, "failures": [], "structure_from_the_learned_potential": {"cubic_cell_side_angstrom": 10.714, "positions_angstrom": {"Ga": [[0.309, 6.863, 10.46], [8.007, 4.258, 1.703], [7.773, 2.055, 4.536], [0.584, 0.511, 9.124], [1.761, 9.166, 5.794], [3.505, 2.212, 8.304], [9.634, 10.147, 4.371], [4.824, 3.264, 0.747], [2.006, 5.897, 2.19], [6.411, 9.055, 10.061], [9.076, 2.652, 10.153], [4.199, 10.12, 6.699]], "In": [[5.757, 6.739, 6.572], [6.455, 3.835, 8.687], [8.697, 0.556, 7.665], [10.323, 1.279, 1.962], [3.605, 3.884, 5.734], [7.102, 8.553, 2.501], [6.219, 5.238, 3.713], [1.468, 1.503, 5.088]], "O": [[0.885, 5.436, 0.77], [1.275, 7.376, 8.983], [9.385, 6.994, 9.509], [9.092, 2.865, 1.291], [7.684, 2.056, 9.003], [8.74, 8.628, 3.712], [4.656, 9.685, 10.034], [2.352, 0.887, 9.196], [0.471, 10.45, 5.431], [2.128, 9.495, 0.017], [10.415, 3.733, 9.454], [0.842, 7.247, 3.063], [5.091, 4.62, 10.131], [0.239, 10.167, 2.776], [2.367, 2.381, 6.754], [8.394, 6.09, 1.879], [2.699, 7.81, 4.9], [0.836, 2.342, 3.213], [0.02, 3.078, 5.646], [4.302, 6.926, 8.006], [3.205, 7.34, 2.047], [5.524, 9.508, 3.529], [4.667, 3.677, 7.579], [0.356, 7.885, 6.176], [6.158, 1.171, 4.501], [10.598, 8.306, 0.81], [4.718, 5.485, 5.081], [7.324, 5.366, 7.573], [7.921, 4.448, 10.288], [3.077, 10.372, 2.264], [8.94, 1.006, 3.579], [7.322, 6.284, 5.167], [2.671, 9.324, 7.435], [3.221, 10.573, 5.128], [10.01, 5.585, 4.476], [2.04, 2.117, 0.849], [7.898, 3.832, 3.725], [2.356, 3.765, 8.939], [5.704, 6.989, 2.637], [3.322, 6.644, 10.34], [10.078, 0.896, 10.594], [10.514, 1.628, 7.884], [4.658, 1.976, 9.972], [7.659, 9.389, 0.708], [6.207, 7.267, 10.505], [6.114, 4.329, 1.774], [2.008, 5.079, 6.501], [1.916, 4.866, 3.715], [8.396, 10.41, 5.846], [7.939, 2.856, 6.193], [4.676, 1.667, 1.761], [7.194, 10.048, 8.734], [3.429, 2.416, 4.205], [10.074, 5.167, 7.148], [10.115, 9.805, 8.712], [4.737, 0.919, 7.51], [5.504, 8.874, 6.273], [3.521, 4.521, 1.552]], "Zn": [[9.631, 6.994, 3.089], [0.07, 3.927, 3.9], [5.956, 0.792, 8.992], [2.566, 3.079, 2.558], [9.416, 9.566, 10.581], [9.072, 5.226, 8.791], [7.951, 6.522, 0.039], [6.665, 9.979, 5.23], [10.463, 8.048, 7.957], [1.394, 3.711, 10.622], [4.198, 8.005, 3.697], [3.638, 5.228, 8.733]], "Zr": [[4.443, 0.681, 3.553], [1.543, 8.924, 1.938], [0.69, 3.577, 7.51], [4.768, 6.184, 0.857], [3.312, 0.55, 0.352], [1.206, 6.341, 5.181], [8.571, 4.755, 5.835], [3.106, 8.272, 9.189]]}}, "structure_relaxed_by_dft": {"cubic_cell_side_angstrom": 10.679, "positions_angstrom": {"Ga": [[0.286, 6.824, 10.448], [8.026, 4.222, 1.762], [7.802, 1.994, 4.577], [0.599, 0.486, 9.088], [1.722, 9.153, 5.764], [3.501, 2.214, 8.253], [9.612, 10.16, 4.303], [4.847, 3.24, 0.728], [2.001, 5.854, 2.22], [6.377, 9.013, 10.007], [9.05, 2.662, 10.127], [4.17, 10.076, 6.67]], "In": [[5.778, 6.726, 6.575], [6.438, 3.811, 8.618], [8.692, 0.546, 7.656], [10.429, 1.299, 1.902], [3.581, 3.918, 5.665], [7.062, 8.495, 2.486], [6.225, 5.208, 3.716], [1.445, 1.503, 5.106]], "O": [[0.855, 5.396, 0.81], [1.243, 7.316, 8.948], [9.317, 6.984, 9.504], [9.213, 2.929, 1.294], [7.656, 2.024, 8.986], [8.687, 8.629, 3.72], [4.618, 9.648, 9.989], [2.373, 0.865, 9.142], [0.417, 10.442, 5.459], [2.083, 9.467, 10.677], [10.381, 3.758, 9.403], [0.852, 7.216, 3.084], [5.087, 4.604, 10.08], [0.292, 10.141, 2.793], [2.346, 2.417, 6.717], [8.346, 6.083, 1.896], [2.676, 7.767, 4.916], [0.881, 2.335, 3.258], [10.627, 3.122, 5.645], [4.291, 6.929, 7.979], [3.201, 7.3, 2.046], [5.496, 9.444, 3.524], [4.651, 3.688, 7.52], [0.291, 7.888, 6.135], [6.15, 1.168, 4.443], [10.548, 8.27, 0.846], [4.717, 5.527, 5.065], [7.319, 5.376, 7.556], [7.886, 4.404, 10.25], [3.096, 10.296, 2.237], [8.962, 1.05, 3.479], [7.33, 6.277, 5.149], [2.632, 9.295, 7.414], [3.172, 10.538, 5.106], [9.98, 5.572, 4.426], [1.906, 2.026, 0.862], [7.907, 3.805, 3.734], [2.359, 3.732, 8.937], [5.68, 6.929, 2.625], [3.281, 6.615, 10.315], [10.022, 0.874, 10.538], [10.505, 1.633, 7.856], [4.646, 1.955, 9.925], [7.606, 9.367, 0.706], [6.154, 7.227, 10.457], [6.112, 4.282, 1.778], [2.026, 5.092, 6.531], [1.961, 4.842, 3.773], [8.333, 10.598, 5.75], [7.863, 2.891, 6.214], [4.617, 1.655, 1.734], [7.171, 9.981, 8.661], [3.469, 2.405, 4.194], [10.077, 5.243, 7.116], [10.073, 9.757, 8.664], [4.732, 0.92, 7.46], [5.491, 8.84, 6.253], [3.475, 4.462, 1.514]], "Zn": [[9.604, 7.008, 3.07], [0.072, 3.918, 3.864], [5.949, 0.78, 8.947], [2.587, 3.028, 2.548], [9.372, 9.517, 10.55], [9.03, 5.221, 8.752], [7.88, 6.447, 0.046], [6.645, 9.941, 5.203], [10.384, 7.976, 7.929], [1.388, 3.693, 10.614], [4.196, 7.909, 3.736], [3.615, 5.218, 8.682]], "Zr": [[4.434, 0.659, 3.539], [1.565, 8.874, 1.941], [0.686, 3.6, 7.499], [4.736, 6.146, 0.853], [3.302, 0.521, 0.326], [1.17, 6.327, 5.21], [8.577, 4.745, 5.809], [3.066, 8.231, 9.146]]}}, "run_times": ["melt and quench on the learned potential PET-MAD-S 1.6, 5 runs (98 to 102 atoms): 2,147 to 3,489 s each on 16 vCPUs (AMD EPYC, Intel Xeon).", "r²SCAN response to a field in our DFT code, 4 runs (98 to 100 atoms): 28 to 42 s each on one H100."]}